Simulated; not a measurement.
{"formula": "CaThBr6", "space_group": "Pmma", "property": "Seebeck coefficient against doping and temperature", "of": {"carriers": "electrons"}, "method": {"name": "Boltzmann equation at a constant relaxation time, on HSE06's bands with spin–orbit coupling, as our own script fitted them to its levels and r²SCAN's", "program": "The DFT code and BoltzTraP2 26.3.1", "known_error": "In our only tests with gaps over 1 eV in r²SCAN, on three oxides and TiCoSb, whose gaps reach 2.2 eV, it fell short of all 14 measured coefficients, typically by a third. Our checks add no k-points between the lines that a note describes, so a value can occasionally be off by several times what they show, above all where many bands cross near an edge, as in a supercell."}, "notes": ["Each mass is that of one parabolic band with as many electrons and the same conductivity or Seebeck coefficient.", "While one sign of carrier conducts, the coefficient depends on how the relaxation time changes with energy, and not on its length. The second set of values has scattering in proportion to the density of states, which in doped crystals missed measurements by more, nearly always falling short, and sometimes had the wrong sign.", "The highest power factor is sought among the dopings of 10¹⁷ to 10²¹ per cm³ that give the coefficient the carriers' own sign, and leave the Fermi level within 0.5 eV of the gap.", "Doping only moves the Fermi level in the static crystal's bands, which is crude at 10²¹ per cm³. Phonon drag and polarons are left out, and whether the crystal can be so doped or so heated isn't calculated.", "The remaining notes are on the crystal's structure and ground state.", "The gap of a halide in r²SCAN+rVV10 is typically 25 to 35% too narrow, by our tests."], "caution": "Some of these results are doubtful; see the notes after them.", "structure": {"cell": {"a": 9.08, "b": 4.211, "c": 12.13}, "sites": [["Ca", "2e", 0.25, 0, 0.2328], ["Th", "2f", 0.25, 0.5, 0.7564], ["Br", "2e", 0.25, 0, 0.587], ["Br", "2f", 0.25, 0.5, 0.0664], ["Br", "4i", 0.0668, 0, 0.8633], ["Br", "4j", 0.0565, 0.5, 0.3478]], "relaxed_in": "r²SCAN+rVV10", "starting_structure": "a calculated one from the Materials Project"}, "values": {"net_doping_per_cm3": [1e+18, 1e+19, 1e+20, 1e+21], "seebeck_coefficient_microvolt_per_K": {"300 K": [-571, -373, -175, -19], "600 K": [-628, -429, -231, -50], "900 K": [-663, -464, -266, -78]}, "seebeck_coefficient_with_scattering_by_density_of_states_microvolt_per_K": {"300 K": [-561, -363, -164, 15], "600 K": [-608, -409, -209, -6], "900 K": [-635, -436, -237, -33]}, "seebeck_coefficient_by_axis_microvolt_per_K": {"a": {"300 K": [-576, -377, -180, 2], "600 K": [-624, -426, -226, -20], "900 K": [-649, -451, -251, -44]}, "b": {"300 K": [-567, -369, -172, -32], "600 K": [-630, -431, -234, -67], "900 K": [-671, -473, -276, -95]}, "c": {"300 K": [null, null, null, null], "600 K": [null, null, null, null], "900 K": [null, null, null, -169]}}, "conductivity_over_relaxation_time_1e18_per_ohm_m_s": {"300 K": [0.015, 0.15, 1.4, 8.7], "600 K": [0.012, 0.12, 1.2, 7.7], "900 K": [0.01, 0.099, 0.96, 6.5]}, "conductivity_over_relaxation_time_by_axis_1e18_per_ohm_m_s": {"a": {"300 K": [0.019, 0.19, 1.8, 11], "600 K": [0.016, 0.16, 1.5, 8.7], "900 K": [0.012, 0.12, 1.2, 6.8]}, "b": {"300 K": [0.026, 0.25, 2.4, 15], "600 K": [0.021, 0.21, 2.0, 14], "900 K": [0.017, 0.17, 1.7, 12]}, "c": {"300 K": [null, null, null, null], "600 K": [null, null, null, null], "900 K": [null, null, null, 0.28]}}, "fermi_level_above_the_conduction_band_bottom_eV": {"300 K": [-0.12, -0.06, 0.01, 0.19], "600 K": [-0.28, -0.16, -0.03, 0.17], "900 K": [-0.46, -0.28, -0.1, 0.15]}, "conductivity_mass_in_electron_masses": {"300 K": [1.9, 1.9, 2.0, 3.2], "600 K": [2.3, 2.3, 2.3, 3.7], "900 K": [2.8, 2.8, 2.9, 4.4]}, "seebeck_mass_in_electron_masses": {"300 K": [1.8, 1.8, 1.7, 0.63], "600 K": [1.4, 1.4, 1.3, 0.85], "900 K": [1.2, 1.2, 1.2, 0.9]}, "highest_power_factor_over_relaxation_time_1e10_W_per_m_K2_s": {"300 K": 4.4, "600 K": 6.9, "900 K": 8.0}, "doping_at_that_power_factor_per_cm3": {"300 K": 1e+20, "600 K": 2e+20, "900 K": 3e+20}, "seebeck_coefficient_at_that_power_factor_microvolt_per_K": {"300 K": -175, "600 K": -182, "900 K": -188}, "gap_of_these_bands_eV": 3.18}, "ground_state": {"method": "r²SCAN+rVV10", "program": "dft", "energy_above_hull_meV_per_atom": 42, "magnetic_order": "none"}, "notes_on_the_results": {"notes": ["The bands are r²SCAN's, corrected by a fit to HSE06's own levels at 36 k-points. Near the edges the fit misses a point that is left out of it by about 6 meV, on average.", "The bands have a gap of 3.18 eV, against a gap of 2.51 eV in r²SCAN with spin–orbit coupling. HSE06 places f bands only roughly, so these results would be unreliable if the narrow f bands of Th lay near a band edge, which this calculation doesn't tell.", "The sums count the calculated bands' states within 1.2 eV of the band edges, with BoltzTraP2's limit on the Fermi function's argument (fd._FD_XMAX) set to 60. For the second set, our script finds the mean squared velocity at each energy in bins of 0.005 meV, on up to eight randomly shifted k-meshes.", "BoltzTraP2 interpolated the bands from 360 k-points that symmetry leaves distinct, and misses further points near the edges by about 1 meV. The crystal's lattice planes lie up to 12.1 Å apart, so each k-point near a band edge was put on a line of 16 across the zone, at right angles to those planes. As a check, the sums were repeated with lines of half as many, and with a Fourier series that is smoother from one line to the next, each time with other random shifts. That changes the given tables of Seebeck coefficients and conductivities by 2% or less, with a coefficient's size taken as at least 86 μV/K and at most 500. The values along an axis are null wherever it conducts under 2% as well as the best, since the fit's errors of a few meV can exceed the bands' own dispersion along it.", "The values without an axis are for grains of all orientations side by side. It can conduct under 5% as well along c as it does at best, so the coefficient there is of little use."]}, "run_times": {"this_property": ["r²SCAN single point, 2 runs (16 atoms): 17 s (24 k-points) and 24 s (84 k-points) on 4 vCPUs (AMD EPYC).", "r²SCAN single point with band energies (16 atoms, 24 k-points, bands at 54 k-points): 18 s on 16 vCPUs (AMD EPYC).", "r²SCAN single point with band energies (16 atoms, 24 k-points, bands at 16 k-points): 21 s on 4 vCPUs (AMD EPYC).", "r²SCAN+SOC single point with band energies, 5 runs (16 atoms, 24 k-points): from 13 s (bands at 6 k-points) to 66 s (bands at 66 k-points) on 16 vCPUs, summing to 2.8 min.", "Gaussian-process model of a hybrid's correction to the bands, 3 runs: 1 to 2 s each on 4 vCPUs (AMD EPYC), summing to 4 s.", "HSE06+SOC single point with band energies, 2 runs (16 atoms, 8 k-points, light settings): 2.6 min (bands at 12 k-points) and 3.4 min (bands at 18 k-points) on 16 vCPUs (AMD EPYC).", "r²SCAN+SOC single point with band energies, 3 runs (16 atoms, 24 k-points): from 1.7 min (bands at 93 k-points) to 2.8 min (bands at 92 k-points) on 16 vCPUs (Intel Xeon), summing to 6.8 min.", "BoltzTraP2, band interpolation and Boltzmann transport, 3 runs (16 atoms, 20 bands): from 16 s (195 irreducible k-points) to 24 s (360 irreducible k-points) on 4 vCPUs (AMD EPYC), summing to 60 s.", "Together these used 4.4 vCPU-hours."]}}